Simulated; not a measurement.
{"formula": "Ni5GaSi", "space_group": "P4/mmm", "property": "plasma frequency and Fermi velocity", "method": {"name": "r²SCAN", "program": "The DFT code and BoltzTraP2 26.3.1", "known_error": "In our tests on 28 metals, its plasma frequencies missed the measured ones by 13% in the median and were mostly too high, most of all in the magnets Fe and FeSn, at 1.7 and 2.6 times the measured."}, "notes": ["BoltzTraP2 interpolated the bands from 581 irreducible k-points. The sums over the Fermi surface are at 300 K, without spin–orbit coupling. The plasma frequency is Drude's, unscreened. All electrons are taken to have one mean free path λ, which isn't calculated. Correlations that make electrons heavier are left out.", "These are the figures of the magnetic order that is given, and can change much with that order."], "caution": "The crystal's structure or ground state is in some doubt; see the notes after the results.", "structure": {"cell": {"a": 3.627, "c": 6.127}, "sites": [["Ni", "1a", 0, 0, 0], ["Ni", "4i", 0, 0.5, 0.28], ["Ga", "1c", 0.5, 0.5, 0], ["Si", "1b", 0, 0, 0.5]], "relaxed_in": "r²SCAN", "starting_structure": "a calculated one from the Alexandria database"}, "values": {"plasma_frequency_eV": 3.96, "rms_fermi_velocity_1e5_m_per_s": 3.12, "resistivity_times_mean_free_path_1e-16_ohm_m2": 12.1, "lowest_plasma_frequency_eV": 3.72, "highest_plasma_frequency_eV": 4.41, "resistivity_times_mean_free_path_along_best_axis_1e-16_ohm_m2": 9.64, "resistivity_times_mean_free_path_along_worst_axis_1e-16_ohm_m2": 13.8, "spin_polarisation_of_current_percent": 8}, "ground_state": {"method": "r²SCAN", "program": "dft", "energy_above_hull_meV_per_atom": 72, "magnetic_order": "ferromagnetic", "kind_of_order_is_decided_in_this_method": false}, "notes_on_the_results": {"notes": ["The plasma frequency is 3.72 eV in the ab plane and 4.41 along c, with a root mean square of 3.96.", "The resistivity times λ is 13.8 × 10⁻¹⁶ Ω m² in the ab plane and 9.64 along c, with a harmonic mean of 12.1.", "The mean plasma frequency is 2.92 eV for the majority spin and 2.68 eV for the minority spin, which add in squares. In these sums the two spins have 0.16 and 0.55 states per eV and atom, with root-mean-square velocities of 4.79 and 2.41 × 10⁵ m/s. With one relaxation time, the current's spin polarisation is 8%, in favour of the majority spin.", "The remaining notes are on the crystal's structure and ground state.", "The magnetic order is undecided, since the lowest states are too close to rank with confidence. DFT often gives a metal weak moments that the real one lacks, so this one's may not be real."]}, "run_times": {"this_property": ["r²SCAN single point with band energies, 5 runs (7 atoms, 1,152 k-points, spin-polarised): from 9 s (bands at 320 k-points) to 27 s (bands at 581 k-points) on 16 vCPUs, summing to 1.7 min.", "BoltzTraP2, band interpolation and Boltzmann transport, 3 runs (7 atoms, 15 bands): from 5 s (105 irreducible k-points) to 6 s (581 irreducible k-points) on 4 vCPUs (AMD EPYC), summing to 16 s.", "Together these used 28 vCPU-minutes."]}}